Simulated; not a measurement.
{"formula": "GaAlSb2", "space_group": "R3m", "property": "point defect", "of": {"defect": "Sb on Ga's site"}, "method": {"name": "r²SCAN+rVV10 supercell at one k-point, searched from several starting structures in PBEsol, corrected for its size, and set against HSE06's band edges", "program": "VASP 6.6.1, with our DFT code for the band edges and the permittivity, and pydefect 0.10.1 for the correction", "known_error": "This sort of defect wasn't checked systematically, but donors' levels deeper than 0.1 eV were 0.4 eV from measured ones on average, and anion vacancies' 0.6 eV; formation energies were 0.5 eV off for Schottky and Frenkel pairs, nearly all in halides, and a like calculation of neutral oxygen vacancies was 0.8 eV off."}, "notes": ["Charges from +2 to 0 were calculated, in a supercell of 48 atoms whose images lie 11.5 Å apart. There, at one mean-value k-point, away from Γ, VASP relaxed nine defect structures with PBEsol, and then, with r²SCAN+rVV10, the best at each charge that the defect held. A relaxation stops, often at its first step in the second functional, once it is predicted to gain under 4 meV more in the first or 8 meV in the second, and that gain is counted. One that runs out of steps may have up to 50 meV left. The size correction (after Kumagai and Oba) uses a static permittivity of 13.6 to 13.8 by axis.", "Only the nearest neighbours are listed, so longer bonds may be left out.", "The remaining notes are on the crystal's structure and ground state.", "Without spin–orbit coupling, a narrow gap in r²SCAN+rVV10 of a compound of Sb, Te, Hg or Tl can be too wide as well as too narrow.", "With spin–orbit coupling a gap in r²SCAN+rVV10 is usually too narrow, so it needn't be nearer the real one than the gap without."], "caution": "Some of these results are doubtful; see the notes after them.", "values": {"host_band_gap_eV": 1.05, "stable_charges": [2, 1, 0], "further_charges_may_be_stable": true, "transition_levels": [{"charges": "+2/+1", "above_valence_band_eV": 0.41, "below_conduction_band_eV": 0.64}, {"charges": "+1/0", "above_valence_band_eV": 0.75, "below_conduction_band_eV": 0.3}], "formation_energy_with_fermi_level_at_valence_band_top_eV": {"+2": 0.6, "+1": 1.01, "0": 1.76}, "formation_energy_with_fermi_level_in_mid_gap_eV": 1.54, "growth_for_these_energies": {"favours_the_defect": "most", "chemical_potentials_from_elements_at_0_K_eV": {"Sb": 0.0, "Ga": -0.41}, "in_equilibrium_with": ["elemental Sb", "solid AlSb from the Materials Project"]}, "opposite_growth": {"chemical_potentials_from_elements_at_0_K_eV": {"Sb": -0.41, "Ga": 0.0}, "in_equilibrium_with": ["elemental Ga", "solid AlSb from the Materials Project"], "adds_to_formation_energy_eV": 0.83}, "unpaired_electrons": {"+2": 0, "+1": 1, "0": 0}, "capture_of_a_carrier": {"charge_before": 2, "captures": "electron", "zero_phonon_line_eV": 0.64, "relaxation_energy_eV": 0.12, "mean_phonon_energy_meV": 20, "huang_rhys_factor": 6.2, "classical_barrier_to_nonradiative_capture_eV": 0.53, "emission_peak_if_radiative_eV": 0.51, "emission_width_at_300_K_eV": 0.19}}, "structure": {"cell": {"a": 4.338, "c": 21.234}, "sites": [["Ga", "3a", 0, 0, 0], ["Al", "3a", 0, 0, 0.4997], ["Sb", "3a", 0, 0, 0.1246], ["Sb", "3a", 0, 0, 0.6253]], "relaxed_in": "r²SCAN+rVV10", "starting_structure": "a calculated one from the Materials Project"}, "ground_state": {"method": "r²SCAN+rVV10", "program": "our DFT code", "energy_above_hull_meV_per_atom": 3, "magnetic_order": "none"}, "notes_on_the_results": {"notes": ["Aligned by the mean electrostatic potential, HSE06's valence-band top lies 0.17 eV below r²SCAN+rVV10's, and its conduction-band bottom 0.19 eV above r²SCAN+rVV10's, whose gap is 0.68 eV with the supercell's settings. These values leave out spin–orbit coupling, which narrows the ground state's gap by 0.21 eV. Unless it is said below, a deep level stays put while those edges move, so its depth changes by that edge's shift.", "At a charge of +2, it has 4 Sb at 2.84 Å, where Ga had 4 Sb at 2.65 Å. At a charge of +1, with one unpaired electron and 77% of the atoms' spin on five Sb, it has 4 Sb at 2.88 to 2.92 Å, where Ga had 4 Sb at 2.65 Å. At a charge of 0, it has 4 Sb at 2.91 to 2.98 Å, where Ga had 4 Sb at 2.65 Å.", "These energies put the crystal 3 meV per atom above its competing phases of other formulas, which is within the functional's error, so it is taken as level with them, which narrows the chemical potentials' range or fixes them.", "At a charge of +2 the defect can capture an electron from the conduction-band bottom, which frees 0.64 eV. The atoms then move, by 3.2 amu^½ Å in mass-weighted distance, and give 0.12 eV to phonons, so the emission peaks at 0.51 eV. By the forces that set off that motion, the phonons' mean energy is 20 meV, and so the Huang–Rhys factor is 6.2. That makes the band 0.12 eV wide at half its height in the cold, and 0.19 eV at 300 K. The two states' parabolas cross 0.53 eV up, which is the classical barrier to capture without light. Any error in HSE06's gap passes into these energies. Stiff modes rule the phonons' mean energy, so the Huang–Rhys factor is a lower bound. In our tests in GaN, this method's emission peaks were 0.15 to 0.9 eV too low.", "No run was made at a negative charge, since the search stops where PBEsol shows no level of the defect's own for more electrons, so such a state isn't ruled out."]}, "run_times": {"this_property": ["Our DFT code, r²SCAN single point, 2 runs (4 atoms): 5 s (108 k-points) and 8 s (392 k-points) on 4 vCPUs (AMD EPYC).", "Our DFT code, r²SCAN single point with band energies, 4 runs (4 atoms, 196 k-points): from 6 s (bands at 4 k-points) to 12 s (bands at 98 k-points) on 4 vCPUs, summing to 32 s.", "Our DFT code, HSE06 single point with band energies (4 atoms, 108 k-points, bands at 1 k-point): 20 s on 16 vCPUs (AMD EPYC).", "Our DFT code, r²SCAN DFPT Γ-point phonons, permittivity and Born charges with their ground state (4 atoms, 392 k-points, further k-points of its own for the field's response): 2.6 min on 4 vCPUs (Intel Xeon 6975P-C).", "pydefect, finite-size charge corrections, 8 runs: 2 s each on 4 vCPUs, summing to 16 s.", "Its runs, timed or not, include those on the perfect crystal, and any on an element, but not those behind its hull of competing phases."]}}